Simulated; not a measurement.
{"formula": "TlAgSe", "space_group": "Pnma", "property": "elastic stiffness", "method": {"name": "r²SCAN, from the stresses under strains of about 1% with the atoms relaxed, at 0 K", "program": "dft", "known_error": "In our tests of r²SCAN on semiconductors and insulators without moments, the bulk modulus was typically 6% from the measured one (167 crystals), and the shear modulus 4%, mostly too high (57)."}, "notes": ["The constants are the independent ones, in Voigt's notation, with x along a and y in the plane of a and b.", "The first three moduli are a polycrystal's, as Hill's means of Reuss's and Voigt's bounds, and they give the sound speeds and the Debye temperature. The hydrostatic bulk modulus is a single crystal's, in the limit of zero pressure. The minimum conductivity is Cahill's estimate of what vibrations alone would carry in the same solid fully disordered, at high temperature, and isn't the crystal's.", "An elastically stable crystal can still have unstable vibrations.", "The values leave out spin–orbit coupling.", "The remaining notes are on the crystal's structure and ground state.", "r²SCAN puts Cu's and Ag's filled d levels too high, so such a compound's gap is typically 0.6 to 1.1 eV too narrow, and can close.", "With spin–orbit coupling a gap in r²SCAN is usually too narrow, so it needn't be nearer the real one than the gap without."], "values": {"bulk_modulus_GPa": 45.0, "shear_modulus_GPa": 13.1, "young_modulus_GPa": 35.7, "poisson_ratio": 0.37, "elastically_stable": true, "elastic_constants_GPa": {"C11": 48.5, "C12": 36.7, "C13": 36.9, "C22": 70.3, "C23": 45.6, "C33": 58.9, "C44": 21.9, "C55": 14.0, "C66": 13.8}, "density_g_per_cm3": 8.74, "hydrostatic_bulk_modulus_GPa": 43.9, "bulk_modulus_bounds_GPa": [43.9, 46.2], "shear_modulus_bounds_GPa": [12.3, 13.8], "universal_anisotropy_index": 0.68, "bulk_over_shear_modulus": 3.45, "young_moduli_along_x_y_z_GPa": [23.5, 32.4, 23.5], "linear_compressibilities_along_x_y_z_per_TPa": [13.7, 3.28, 5.88], "longitudinal_sound_speed_km_per_s": 2.67, "transverse_sound_speed_km_per_s": 1.22, "mean_sound_speed_km_per_s": 1.38, "debye_temperature_K": 141, "minimum_lattice_thermal_conductivity_W_per_m_K": 0.34}, "measured": ["Measured: density 8.93 g/cm³ (TiNiSi type, X-ray diffraction)."], "structure": {"cell": {"a": 8.419, "b": 4.67, "c": 7.559}, "sites": [["Tl", "4c", 0.0035, 0.25, 0.181], ["Ag", "4c", 0.3268, 0.25, 0.9155], ["Se", "4c", 0.1812, 0.25, 0.6016]], "relaxed_in": "r²SCAN", "starting_structure": "a calculated one from the Materials Project"}, "ground_state": {"method": "r²SCAN", "program": "dft", "energy_above_hull_meV_per_atom": 0, "magnetic_order": "none"}, "run_times": {"this_property": ["r²SCAN relaxation in a fixed cell for the elastic constants, 7 runs (12 atoms, 200 k-points): from 18 s (3 steps) to 28 s (4 steps) on 16 vCPUs (AMD EPYC), summing to 2.8 min."]}}